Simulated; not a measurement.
{"material": "amorphous SiO₂/largely crystalline HfO₂ with an oxide layer of 50% Ta and 50% Y", "family": "dipole layers between amorphous silica and largely crystalline hafnia", "design": {"dopant": "Y", "codopant": "Ta", "share": 50}, "added_cations_1e14_per_cm2": {"Ta": 3.63, "Y": 3.63}, "method": "Learned potentials made this structure. NEP89 quenched the two films, and PET-MAD relaxed them, and then, with every mass set to 25 u, melted the middle of the stack at 5000 K, held it at 3200 K for 4.5 ps, cooled it to 1400 K in 9 ps and then to 100 K, and relaxed it. r²SCAN at 500 eV (PAW, Γ point, dipole correction) then relaxed it for up to 12 steps, towards 0.12 eV/Å. Atoms tagged 0 stayed where the potentials put them, and those tagged 2 moved as one body. The undoped stacks' and crystalline oxides' values were calculated beforehand in the DFT code, with the same PAW files. A threshold shift is the vacuum step of a blank, which is the same stack with a layer of HfO₂, less this stack's.", "check_against_measurements": "This method missed its check: for six elements, differences between mean shifts were 0.32 V off, where 0.25 was allowed and predicting no change gives 0.44. That supports a large change's direction, and not its size. The other quantities are unchecked. Measured with Y alone, in other stacks: −0.14 V for 0.1 nm of its oxide, and −0.22 V for 0.7 nm (Zheng et al., IEEE Transactions on Electron Devices, 2022).", "limits": "There is no silicon channel, gate metal or fixed charge, and the layer was put at the interface by hand. The potentials have no explicit long-range electrostatics. PET-MAD's energies favour large dipoles more than r²SCAN's do, so it probably exaggerates differences between layers. The slab's free faces can set its gap. The melt's height is fixed by an assumed volume for each oxide, which the added thickness mostly repeats.", "note": "This is one small glass. Its step scatters from glass to glass by 0.6 to 1.2 V, depending on the layer, so only the mean of many is a prediction. A state's shares are as the DFT code divides it among the atoms, and another division would give other shares.", "zero_of_the_shifts": "The blank only adds HfO₂ to HfO₂, which should shift nothing, yet its vacuum step lies 0.26 ± 0.05 V from that of the stack with no layer, for an unknown cause. So the zero of these shifts is unsure by about that much, and those from the blank were mostly more negative than the measured ones. This layer's mean shift is negative from the blank and positive from the stack with no layer, so the calculation doesn't show which way it moves a threshold.", "threshold_shift_of_all_cells_V": {"mean": -0.255, "standard_error": 0.076, "cells": 125, "mean_from_the_stack_with_no_layer": 0.014}, "r2SCAN": {"vacuum_step_hafnia_less_silica_eV": -2.468, "slab_gap_eV": 3.426, "highest_filled_state_shares": {"O": 0.94, "Si": 0.0, "Hf": 0.02, "Y": 0.02, "Ta": 0.01}, "lowest_empty_state_shares": {"O": 0.34, "Si": 0.0, "Hf": 0.18, "Y": 0.01, "Ta": 0.47}, "threshold_shift_V": 1.178, "largest_force_left_eV_per_angstrom": 0.108, "dopants": {"Ta": {"effective_coordination_number": 4.99, "oxygen_bond_angstrom": 1.937, "share_of_its_oxygens_on_Si": 0.29, "share_of_its_oxygens_on_Hf": 0.48}, "Y": {"effective_coordination_number": 5.47, "oxygen_bond_angstrom": 2.249, "share_of_its_oxygens_on_Si": 0.23, "share_of_its_oxygens_on_Hf": 0.64}}, "Si_O_Si_bridges": 44, "oxygens_on_one_Si": 9, "O_O_bonds": 0}, "structure_from_the_learned_potentials": {"cell_angstrom": [10.5, 10.5, 29.0], "elements": "O O O Si O Si Si Si Si O O O Si O O Si O O Si O Si O O Si O Si O Si O Si O O O O O Si O O Si O Si O O O O O O Si O O O O O O O Si O Si Si Si Si O Si O O O O O Si O O O O Hf O Hf Hf O O O O O O O O O Hf Hf O O O Hf O Hf O O O O Hf O Hf O O O Hf O Hf Hf O O O O Hf Hf Hf O Hf Hf O Hf O O O Hf Hf Hf O O O Hf O Hf O O O O O O O O Hf O O O O O Y O O Ta O O O O Y Ta O O Y O O O O Ta O Ta Y O", "tags": "101001111001011111000011000010001111110101010010000100011110101101010100221221221222211121211122222122112111212212211112111122121221112121111222111111111111111111111111", "positions_angstrom": [[3.028, 5.716, 9.54], [8.64, 5.703, 7.295], [2.573, 10.477, 9.454], [5.654, 4.928, 6.485], [6.681, 10.021, 8.595], [6.143, 1.045, 8.857], [10.115, 6.699, 12.449], [2.459, 7.858, 12.065], [1.741, 4.866, 9.028], [6.353, 4.644, 7.932], [8.553, 8.902, 7.177], [1.672, 0.251, 14.977], [1.719, 0.686, 8.276], [8.432, 3.89, 12.384], [9.061, 7.934, 12.099], [8.559, 1.148, 10.439], [4.842, 1.244, 9.801], [9.908, 1.952, 10.939], [2.967, 1.622, 5.707], [2.766, 3.223, 5.396], [8.082, 9.222, 8.674], [2.188, 3.916, 7.765], [8.042, 7.873, 9.558], [0.917, 2.389, 10.477], [8.873, 7.211, 5.148], [7.969, 4.474, 8.142], [9.904, 9.843, 5.136], [2.728, 4.519, 6.35], [9.916, 5.715, 11.171], [0.227, 0.651, 5.677], [0.451, 7.987, 6.517], [4.494, 1.259, 5.214], [8.62, 10.172, 15.381], [8.987, 10.276, 9.626], [8.392, 4.33, 9.662], [3.13, 7.326, 9.271], [0.998, 1.921, 8.987], [6.43, 8.461, 11.531], [8.563, 2.838, 5.754], [2.165, 1.647, 11.316], [8.208, 5.837, 5.724], [7.43, 1.839, 9.464], [2.876, 1.287, 7.301], [4.335, 1.463, 12.264], [8.455, 3.114, 7.368], [5.592, 3.574, 5.62], [1.178, 7.052, 12.618], [9.53, 8.482, 5.963], [0.432, 0.506, 7.293], [6.58, 5.996, 5.677], [1.726, 0.815, 5.015], [2.166, 8.004, 10.444], [4.114, 5.325, 6.611], [0.811, 6.047, 8.304], [7.326, 1.817, 5.339], [7.758, 7.615, 11.146], [4.154, 9.748, 11.287], [3.582, 0.676, 10.707], [4.884, 8.321, 11.113], [1.43, 6.865, 7.052], [8.495, 1.269, 15.639], [1.761, 5.754, 5.901], [8.493, 4.915, 11.156], [1.197, 3.994, 10.294], [8.563, 4.352, 5.068], [7.34, 6.057, 11.317], [5.712, 1.647, 7.452], [4.654, 7.81, 9.574], [5.797, 2.002, 5.882], [7.632, 0.997, 11.771], [2.737, 7.598, 7.682], [9.898, 2.016, 5.373], [8.109, 3.078, 22.172], [9.583, 10.077, 23.556], [4.247, 1.35, 20.143], [9.584, 3.077, 23.556], [1.745, 8.327, 22.453], [9.489, 1.142, 19.821], [0.379, 4.825, 23.924], [2.858, 6.577, 22.169], [6.679, 6.376, 18.389], [5.58, 6.579, 21.975], [8.438, 1.328, 23.985], [3.186, 4.827, 23.983], [8.107, 6.58, 22.173], [7.239, 7.989, 16.77], [5.452, 3.157, 19.812], [2.818, 8.425, 18.545], [0.378, 8.328, 23.927], [6.762, 1.449, 20.239], [5.578, 10.078, 21.976], [5.416, 10.095, 19.84], [1.731, 6.505, 18.388], [2.851, 4.764, 18.158], [0.332, 3.076, 21.968], [5.627, 1.327, 23.932], [2.861, 3.078, 22.168], [8.438, 8.33, 23.985], [4.332, 3.076, 23.559], [4.058, 10.122, 18.252], [6.996, 1.329, 22.46], [3.185, 1.328, 23.982], [9.481, 4.25, 15.852], [4.732, 8.105, 15.441], [6.997, 4.828, 22.459], [4.241, 0.224, 15.485], [5.346, 6.55, 19.899], [0.04, 9.964, 19.844], [0.329, 10.076, 21.97], [9.401, 8.282, 20.249], [0.33, 6.578, 21.97], [8.439, 4.83, 23.984], [5.517, 6.597, 16.574], [6.994, 8.329, 22.462], [1.748, 4.826, 22.453], [9.49, 1.43, 16.954], [5.251, 3.254, 16.038], [2.885, 1.322, 18.699], [1.034, 4.817, 20.294], [4.329, 10.077, 23.56], [1.499, 8.341, 20.207], [6.494, 4.948, 15.954], [4.219, 8.408, 20.151], [0.26, 6.674, 19.827], [1.746, 1.328, 22.453], [9.583, 6.578, 23.556], [2.149, 8.568, 16.479], [5.627, 4.827, 23.929], [0.784, 3.308, 13.602], [4.33, 6.576, 23.559], [5.582, 3.077, 21.975], [7.975, 1.617, 18.491], [6.969, 10.09, 18.416], [6.534, 4.827, 20.43], [3.185, 8.327, 23.981], [9.483, 9.288, 18.075], [0.378, 1.328, 23.924], [4.185, 2.784, 17.99], [1.659, 3.068, 18.347], [1.536, 1.308, 20.321], [0.253, 2.943, 19.851], [2.857, 10.078, 22.169], [8.107, 10.078, 22.172], [5.626, 8.327, 23.934], [1.448, 10.249, 18.318], [2.574, 9.012, 13.24], [8.218, 4.823, 17.459], [4.011, 7.3, 12.071], [4.06, 4.848, 19.727], [3.141, 9.336, 15.051], [8.786, 2.133, 14.346], [9.132, 3.434, 18.889], [9.694, 5.88, 13.761], [6.771, 8.252, 20.19], [2.484, 1.945, 13.745], [6.141, 1.366, 12.919], [4.076, 5.046, 16.633], [9.262, 6.548, 18.456], [0.172, 10.001, 16.358], [6.071, 2.696, 14.187], [7.024, 1.516, 16.393], [4.273, 7.072, 18.11], [3.587, 2.984, 15.143], [8.019, 8.131, 18.604], [6.691, 3.208, 18.206], [9.608, 3.922, 14.027], [6.322, 9.828, 15.941], [6.242, 10.347, 13.847]]}, "structure_after_r2SCAN": {"cell_angstrom": [10.5, 10.5, 29.0], "elements": "O O O Si O Si Si Si Si O O O Si O O Si O O Si O Si O O Si O Si O Si O Si O O O O O Si O O Si O Si O O O O O O Si O O O O O O O Si O Si Si Si Si O Si O O O O O Si O O O O Hf O Hf Hf O O O O O O O O O Hf Hf O O O Hf O Hf O O O O Hf O Hf O O O Hf O Hf Hf O O O O Hf Hf Hf O Hf Hf O Hf O O O Hf Hf Hf O O O Hf O Hf O O O O O O O O Hf O O O O O Y O O Ta O O O O Y Ta O O Y O O O O Ta O Ta Y O", "tags": "101001111001011111000011000010001111110101010010000100011110101101010100221221221222211121211122222122112111212212211112111122121221112121111222111111111111111111111111", "positions_angstrom": [[3.003, 5.697, 9.559], [8.64, 5.703, 7.295], [2.554, 10.464, 9.455], [5.654, 4.928, 6.485], [6.681, 10.021, 8.595], [6.123, 1.036, 8.852], [10.061, 6.638, 12.486], [2.371, 7.882, 12.034], [1.721, 4.854, 9.019], [6.353, 4.644, 7.932], [8.553, 8.902, 7.177], [1.357, 0.097, 15.035], [1.719, 0.686, 8.276], [8.281, 3.862, 12.384], [9.001, 7.868, 12.142], [8.495, 1.123, 10.448], [4.83, 1.225, 9.81], [9.821, 1.975, 10.918], [2.967, 1.622, 5.707], [2.766, 3.223, 5.396], [8.082, 9.222, 8.674], [2.188, 3.916, 7.765], [8.028, 7.88, 9.575], [0.827, 2.395, 10.441], [8.873, 7.211, 5.148], [7.969, 4.474, 8.142], [9.904, 9.843, 5.136], [2.728, 4.519, 6.35], [9.866, 5.648, 11.222], [0.227, 0.651, 5.677], [0.451, 7.987, 6.517], [4.494, 1.259, 5.214], [8.304, 10.0, 15.191], [8.977, 10.272, 9.634], [8.384, 4.305, 9.661], [3.107, 7.299, 9.266], [0.976, 1.923, 8.964], [6.385, 8.41, 11.562], [8.563, 2.838, 5.754], [2.01, 1.602, 11.292], [8.208, 5.837, 5.724], [7.393, 1.84, 9.476], [2.876, 1.287, 7.301], [4.15, 1.449, 12.189], [8.455, 3.114, 7.368], [5.592, 3.574, 5.62], [1.116, 7.055, 12.633], [9.53, 8.482, 5.963], [0.432, 0.506, 7.293], [6.58, 5.996, 5.677], [1.726, 0.815, 5.015], [2.112, 7.99, 10.418], [4.114, 5.325, 6.611], [0.811, 6.047, 8.304], [7.326, 1.817, 5.339], [7.716, 7.59, 11.145], [4.14, 9.735, 11.259], [3.537, 0.663, 10.69], [4.839, 8.297, 11.136], [1.43, 6.865, 7.052], [8.205, 1.084, 15.556], [1.761, 5.754, 5.901], [8.43, 4.883, 11.151], [1.133, 3.993, 10.27], [8.563, 4.352, 5.068], [7.29, 6.033, 11.287], [5.712, 1.647, 7.452], [4.627, 7.762, 9.609], [5.797, 2.002, 5.882], [7.555, 0.918, 11.767], [2.737, 7.598, 7.682], [9.898, 2.016, 5.373], [7.494, 2.812, 22.032], [8.967, 9.81, 23.416], [3.676, 1.096, 20.025], [8.969, 2.811, 23.416], [1.13, 8.06, 22.313], [8.925, 0.869, 19.707], [-0.237, 4.559, 23.784], [2.243, 6.31, 22.028], [6.166, 6.163, 18.271], [4.964, 6.312, 21.834], [7.822, 1.062, 23.845], [2.571, 4.561, 23.842], [7.492, 6.314, 22.032], [6.831, 7.704, 16.612], [4.878, 2.892, 19.657], [2.284, 8.142, 18.424], [-0.238, 8.061, 23.787], [6.19, 1.187, 20.075], [4.963, 9.811, 21.835], [4.861, 9.828, 19.691], [1.221, 6.224, 18.277], [2.365, 4.481, 17.958], [-0.283, 2.81, 21.828], [5.011, 1.06, 23.791], [2.245, 2.811, 22.028], [7.823, 8.063, 23.845], [3.717, 2.81, 23.418], [3.508, 9.864, 18.157], [6.38, 1.062, 22.32], [2.57, 1.062, 23.842], [9.136, 4.175, 15.852], [4.35, 7.917, 15.307], [6.382, 4.562, 22.318], [3.985, 0.04, 15.516], [4.785, 6.289, 19.752], [-0.515, 9.703, 19.691], [-0.286, 9.81, 21.829], [8.813, 8.04, 20.121], [-0.285, 6.311, 21.83], [7.824, 4.563, 23.844], [5.057, 6.378, 16.435], [6.378, 8.062, 22.322], [1.132, 4.559, 22.313], [9.122, 1.153, 16.92], [4.903, 3.014, 15.939], [2.336, 1.06, 18.572], [0.438, 4.549, 20.181], [3.714, 9.81, 23.419], [0.924, 8.075, 20.08], [6.077, 4.748, 15.83], [3.652, 8.13, 20.027], [-0.276, 6.401, 19.687], [1.131, 1.061, 22.312], [8.968, 6.311, 23.416], [1.76, 8.32, 16.347], [5.012, 4.56, 23.789], [0.552, 3.192, 13.664], [3.715, 6.309, 23.419], [4.966, 2.81, 21.834], [7.454, 1.366, 18.359], [6.451, 9.796, 18.277], [5.965, 4.556, 20.276], [2.57, 8.061, 23.84], [8.985, 9.012, 17.924], [-0.238, 1.062, 23.784], [3.62, 2.542, 17.879], [1.117, 2.821, 18.228], [0.958, 1.039, 20.179], [-0.303, 2.678, 19.7], [2.242, 9.811, 22.029], [7.491, 9.812, 22.032], [5.01, 8.061, 23.794], [0.927, 9.96, 18.2], [2.421, 9.122, 13.14], [7.711, 4.605, 17.361], [3.92, 7.33, 12.117], [3.503, 4.6, 19.571], [2.829, 9.218, 15.028], [8.559, 2.04, 14.347], [8.55, 3.158, 18.774], [9.651, 5.803, 13.799], [6.198, 8.001, 20.072], [2.154, 1.72, 13.633], [5.961, 1.278, 12.805], [3.676, 4.777, 16.518], [8.736, 6.287, 18.356], [-0.231, 9.676, 16.226], [5.852, 2.54, 14.126], [6.703, 1.272, 16.272], [3.762, 6.821, 17.948], [3.291, 2.727, 14.993], [7.489, 7.889, 18.502], [6.112, 2.938, 18.025], [9.391, 3.839, 14.04], [6.051, 9.571, 15.723], [5.915, 10.229, 13.679]]}, "run_times": ["melt and quench of 2 cells with the learned potential PET-MAD, 64 runs (168 atoms): 2,266 to 6,217 s each on 4 vCPUs (AMD EPYC, Intel Xeon).", "r²SCAN relaxation, 128 runs (168 atoms): 132 to 744 s each on 16 vCPUs (AMD EPYC, Intel Xeon).", "HSE06 single point, 4 runs (168 atoms): 416 to 631 s each on 16 vCPUs (AMD EPYC)."]}